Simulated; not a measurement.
{"formula": "Ti3P2S8", "space_group": "P-3m1", "property": "lattice thermal conductivity", "of": {"temperature_K": 300}, "method": {"name": "harmonic phonons by finite displacements in r²SCAN+rVV10", "program": "Our DFT code for the forces and phonopy 4.13 for the interpolation, with our own scripts for the force constants and sums", "known_error": "In our tests of r²SCAN, 11 of 136 crystals with a measured structure had an imaginary mode, and in 7 crystals whose lowest mode was at 20i to 73i cm⁻¹, VASP's lay within 9 cm⁻¹ of it."}, "notes": ["The electrons are smeared by 0.15 eV, which weakens any anomaly that comes from the Fermi surface.", "The k-points can move a metal's low modes far: in our tests a denser mesh raised one by half in one metal, and made a large imaginary one real in another.", "The spectrum is that of this magnetic state, and weak moments that the real metal lacks could hide an instability.", "The remaining notes are on the crystal's structure and ground state.", "Without a U, r²SCAN+rVV10 can turn an insulating sulfide or selenide with moments into a metal, as r²SCAN did GaV₄S₈ in our tests, though most such metals had no gap in HSE06 either.", "r²SCAN+rVV10 can give a metal moments that are too large, or that the real one lacks, and can choose the wrong order."], "structure": {"cell": {"a": 6.932, "c": 7.063}, "sites": [["Ti", "3e", 0.5, 0, 0], ["P", "2d", "1/3", "2/3", 0.3465], ["S", "2d", "1/3", "2/3", 0.8092], ["S", "6i", 0.1725, 0.8275, 0.2159]], "relaxed_in": "r²SCAN+rVV10", "starting_structure": "a calculated one from the Open Quantum Materials Database"}, "values": {"conductivity_W_per_m_K": null}, "ground_state": {"method": "r²SCAN+rVV10", "program": "our DFT code", "energy_above_hull_meV_per_atom": 128, "magnetic_order": "ferromagnetic"}, "notes_on_the_results": {"notes": ["No conductivity was calculated, since the Boltzmann equation needs every phonon to be real.", "There are imaginary modes at 1 of the 4 wavevectors that were calculated. The lowest calculated mode is 27i cm⁻¹ at A. It has 56% of its kinetic energy on S, 27% on Ti and 17% on P, and moves the atoms mostly perpendicular to c. So in r²SCAN the crystal would distort at 0 K, but that functional can invent such a mode in a magnetic metal. In our test it gave a stable ferromagnet (hcp Co) a mode of about 250i cm⁻¹ in two codes, where PBEsol has a real one at 266 cm⁻¹."]}, "run_times": {"this_property": ["Our DFT code, r²SCAN+rVV10 single point, 74 runs (spin-polarised): from 16 s (13 atoms, 144 k-points) to 6.8 min (26 atoms, 192 k-points) on 16 vCPUs, summing to 3.3 h.", "phonopy, phonon spectrum and thermal properties from given force constants (13 atoms): 2 s on 4 vCPUs (AMD EPYC).", "phonopy, phonon density of states from given force constants (13 atoms): 2 s on 4 vCPUs (AMD EPYC).", "Together these used 53 vCPU-hours."]}}